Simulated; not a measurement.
{"formula": "EuRhSi3", "space_group": "I4mm", "property": "magnetic ground state among collinear orders", "method": {"name": "r²SCAN", "program": "dft", "known_error": "On compounds whose moments are Eu's in our tests, it told rightly whether a magnet has a net moment or is an antiferromagnet in 40 of 65, gave a net moment to 25 of the 51 antiferromagnets, and gave moments to all 6 that have no magnetic order. Its competing phases and elements may have used one too. Put on one zero, their energies agreed within 0.13 meV per atom in nine of ten, but about one magnetic run in fifty ended in another state."}, "notes": ["The moments are spins alone, and a site's is that within a sphere whose radius is about 0.4 of its atom's shortest bond.", "r²SCAN puts Eu's filled 4f levels too high, which narrows the gap of a compound of divalent Eu or closes it, and its volume can be 5% too small. It also binds trivalent Eu too weakly, by about 0.6 eV for each Eu atom beyond its usual error, in our test against measurement.", "r²SCAN can choose the wrong magnetic order in a metal."], "caution": "Some of these results are doubtful; see the notes after them.", "values": {"magnetic_order": "antiferromagnetic", "kind_of_order_is_decided_in_this_method": true, "net_moment_μB_per_formula_unit": 0.0, "site_moments_μB": {"Eu": [6.66, -6.66]}, "list_of_orders": [{"order": "the ground state's order (spins opposed in none of the Eu–Eu pairs at 4.20 Å and all at 5.77 Å)", "energy_meV_per_magnetic_atom": -13.1}, {"order": "spins opposed in all of the Eu–Eu pairs at 4.20 Å and half at 5.77 Å", "energy_meV_per_magnetic_atom": -9.6}, {"order": "spins opposed in half of the Eu–Eu pairs at 4.20 Å and half at 5.77 Å", "energy_meV_per_magnetic_atom": -8.6}, {"order": "parallel spins", "energy_meV_per_magnetic_atom": 0}]}, "structure": {"cell": {"a": 4.2, "c": 9.883}, "sites": [["Eu", "2a", 0, 0, 0], ["Rh", "2a", 0, 0, 0.347], ["Si", "2a", 0, 0, 0.5869], ["Si", "4b", 0, 0.5, 0.2382]], "relaxed_in": "r²SCAN", "starting_structure": "a calculated one from the Materials Project"}, "measured": ["The measured magnetic order of its Eu atoms is antiferromagnetic, at 2 K, from the magnetisation, on a single crystal (Maurya et al., arXiv:1502.00285, 2015).", "A real order can be non-collinear, or repeat over a longer distance than any of the few arrangements that are calculated."], "ground_state": {"method": "r²SCAN", "program": "dft", "energy_above_hull_meV_per_atom": 0}, "notes_on_the_results": {"notes": ["By their coarse meshes of k-points, the list's energies can be several meV off.", "Spins are parallel out to 4.20 Å, and opposed in all of the Eu–Eu pairs at 5.77 Å and in none at 5.94 Å. The spins form alternating (001) layers, 4.9 Å apart.", "This is the lowest state found from four collinear starts. The list's distances and energies, per Eu, are from rougher runs with fewer k-points, on the structure relaxed from parallel spins. With the full k-points, and relaxed only where that promised a gain, this state lies 9.4 meV per Eu below parallel spins. Relaxing this order promised next to no gain, so its structure is the one to which the parallel start relaxed."]}}